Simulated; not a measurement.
{"formula": "YWN3", "space_group": "Pm", "property": "phonon spectrum", "method": {"name": "harmonic phonons by finite displacements in r²SCAN", "program": "The DFT code for the forces and phonopy 4.13 for the dynamical matrices, with our own scripts for the force constants, their interpolation and the sums", "known_error": "In our tests of r²SCAN on insulators without moments, the highest optical frequency at Γ, without any longitudinal shift, was typically 1.3% from the measured one (91 crystals) and the entropy at 298 K 1.2% (62), with nine in ten within about 6 and 4%, but one soft polar mode was 30% too low. Those tests had phonopy's usual interpolation, and not this one, which hasn't been tested against measurement. It's least sure for the softest sound waves, which it can make too stiff or too soft, and so for the displacements, above all in layers, chains or molecules."}, "notes": ["The force constants are from frozen waves at 10 distinct wavevectors, on a superlattice that is at least 10 Å across. One further wave was calculated apart, and the interpolation doesn't use it.", "The LO–TO splitting is from Born charges and ε∞ found by perturbation theory with r²SCAN.", "The optical frequencies at Γ are without the shift of the longitudinal modes.", "The sums over the modes are given whether or not the crystal survives to each temperature, and leave out anharmonicity and thermal expansion.", "An instability between the calculated wavevectors could be missed, as could a weak one to a uniform strain.", "The Debye temperature is that of a Debye spectrum with the same mean frequency, and can lie far from the usual one, which rests on the sound waves.", "Wavevectors q are in the reciprocal axes of the conventional cell.", "The values leave out spin–orbit coupling.", "The remaining notes are on the crystal's structure and ground state.", "The gap in r²SCAN is typically 20 to 30% too narrow, by our tests."], "caution": "The crystal's structure or ground state is in some doubt; see the notes after the results.", "structure": {"cell": {"a": 4.05, "b": 3.618, "c": 5.605, "beta": 111.84}, "sites": [["Y", "1a", 0, 0, 0], ["W", "1b", 0.272, 0.5, 0.6306], ["N", "1a", 0.3996, 0, 0.7932], ["N", "1b", 0.1128, 0.5, 0.2879], ["N", "1b", 0.8561, 0.5, 0.7048]], "relaxed_in": "r²SCAN", "starting_structure": "a calculated one from the Alexandria database"}, "values": {"has_imaginary_modes": false, "highest_frequency_cm-1": 1017, "optical_frequencies_at_gamma_cm-1": [164, 174, 237, 277, 347, 397, 407, 470, 536, 659, 684, 933], "highest_longitudinal_frequency_at_gamma_cm-1": 1017, "frequencies_at_zone_boundary_cm-1": {"q = (0, 0, 1/2)": [25, 80, 129, 147, 162, 222, 293, 328, 385, 425, 489, 568, 661, 718, 1015], "q = (1/2, 0, 0)": [78, 92, 148, 162, 201, 247, 260, 388, 410, 465, 489, 624, 654, 793, 966], "q = (1/2, 0, 1/2)": [84, 111, 143, 146, 212, 229, 278, 383, 429, 456, 492, 624, 635, 849, 958], "q = (0, 1/2, 1/2)": [95, 103, 134, 163, 236, 237, 275, 399, 430, 505, 540, 583, 630, 711, 946], "q = (0, 1/2, 0)": [110, 146, 148, 167, 220, 236, 273, 426, 431, 449, 560, 583, 612, 748, 932], "q = (1/2, 1/2, 1/2)": [122, 151, 175, 188, 217, 246, 262, 356, 388, 418, 476, 579, 681, 812, 964], "q = (1/2, 1/2, 0)": [129, 156, 179, 180, 210, 255, 261, 348, 395, 420, 466, 578, 683, 796, 967]}, "dispersion_cm-1": {"(ζ, 0, 0)": {"ζ = 0": [0, 0, 0, 167, 174, 237, 279, 347, 407, 410, 506, 646, 659, 740, 950], "ζ = 1/8*": [17, 39, 60, 173, 177, 238, 273, 357, 410, 411, 499, 646, 657, 751, 953], "ζ = 1/4*": [43, 69, 108, 169, 194, 242, 262, 377, 411, 430, 483, 648, 649, 773, 959], "ζ = 3/8*": [68, 86, 138, 164, 200, 247, 258, 386, 411, 467, 469, 634, 652, 788, 964], "ζ = 1/2": [78, 92, 148, 162, 201, 247, 260, 388, 410, 465, 489, 624, 654, 793, 966]}, "(0, ζ, 0)": {"ζ = 0": [0, 0, 0, 164, 174, 237, 277, 371, 397, 470, 536, 538, 684, 780, 933], "ζ = 1/8*": [36, 45, 71, 163, 187, 231, 275, 382, 397, 477, 529, 541, 681, 779, 931], "ζ = 1/4*": [75, 85, 131, 162, 208, 222, 273, 398, 406, 485, 525, 549, 668, 772, 929], "ζ = 3/8*": [102, 121, 152, 173, 210, 232, 273, 411, 426, 466, 550, 560, 640, 756, 930], "ζ = 1/2": [110, 146, 148, 167, 220, 236, 273, 426, 431, 449, 560, 583, 612, 748, 932]}, "(0, 0, ζ)": {"ζ = 0": [0, 0, 0, 170, 174, 266, 284, 347, 399, 407, 493, 562, 659, 714, 1017], "ζ = 1/8*": [7, 25, 48, 168, 170, 263, 285, 344, 397, 410, 492, 563, 659, 715, 1016], "ζ = 1/4*": [15, 49, 93, 157, 165, 251, 287, 336, 392, 417, 491, 565, 660, 716, 1016], "ζ = 3/8*": [23, 69, 130, 140, 162, 233, 291, 330, 387, 423, 490, 567, 661, 717, 1015], "ζ = 1/2": [25, 80, 129, 147, 162, 222, 293, 328, 385, 425, 489, 568, 661, 718, 1015]}}, "density_of_states": {"bin_width_cm-1": 100, "percent_of_modes": [7, 22, 18, 8, 17, 6, 10, 4, 2, 6, 0]}, "mean_frequency_cm-1": 396, "mean_frequency_by_element_cm-1": {"Y": 192, "W": 187, "N": 533}, "debye_temperature_of_the_mean_frequency_K": 759, "widest_gap_cm-1": 80, "branch_groups": [{"branches": 7, "range_cm-1": [0, 293], "kinetic_energy_percent": {"Y": 41, "W": 39, "N": 20}}, {"branches": 7, "range_cm-1": [328, 849], "kinetic_energy_percent": {"N": 95}}, {"branches": 1, "range_cm-1": [929, 1017], "kinetic_energy_percent": {"N": 97}}], "zero_point_energy_meV_per_atom": 73.6, "vibrational_free_energy_meV_per_atom": {"50 K": 73, "100 K": 72, "200 K": 63, "298 K": 47, "600 K": -37, "1000 K": -202}, "vibrational_entropy_J_per_K_mol_atoms": {"50 K": 1.3, "100 K": 4.8, "200 K": 12.4, "298 K": 18.9, "600 K": 33.4, "1000 K": 45.3}, "isochoric_heat_capacity_J_per_K_mol_atoms": {"50 K": 2.9, "100 K": 7.7, "200 K": 14.3, "298 K": 18.2, "600 K": 22.6, "1000 K": 24.0}, "isochoric_specific_heat_at_298_K_J_per_g_K": 0.288, "mean_on_site_force_constant_N_per_m": {"Y": 226, "W": 632, "N": 276}, "rms_displacement_along_one_axis_at_298_K_Å": {"Y": 0.067, "W": 0.06, "N": 0.08}, "rms_displacement_along_one_axis_at_0_K_Å": {"Y": 0.034, "W": 0.027, "N": 0.054}, "rms_displacement_by_axis_at_298_K_Å": {"Y": {"a": 0.069, "b": 0.062, "c": 0.07}, "W": {"a": 0.069, "b": 0.052, "c": 0.06}, "N": {"a": 0.089, "b": 0.07, "c": 0.08}}}, "ground_state": {"method": "r²SCAN", "program": "dft", "energy_above_hull_meV_per_atom": 81, "magnetic_order": "none"}, "notes_on_the_results": {"notes": ["For the interpolation, each force constant, apart from the dipoles' part, which is summed by Ewald's method, is shared among its pair's periodic images, with weights that fall as the seventh power of their distance, and the shares are then adjusted to meet Born and Huang's conditions of rotational invariance and zero stress. That leaves the modes at the superlattice's own wavevectors as they were calculated.", "Calculated apart, the lowest mode is 31 cm⁻¹ at q = (1/6, 0, 0), where the interpolation gives 25.", "The zone's boundary is listed only where a wave doubles the cell. The softest mode there has 63% of its kinetic energy on W, 24% on Y and 12% on N, and moves the atoms mostly along a.", "The dispersion's lines are in the reciprocal axes of the conventional cell, and run from Γ up to the wave that doubles the primitive cell. A point with * is interpolated, which is least sure for the lowest branches, and can make a real mode imaginary, or an imaginary one real. At ζ = 0 the longitudinal modes have their shift for that direction.", "The remaining notes are on the crystal's structure and ground state.", "The crystal lies 81 meV per atom above another structure of this formula, one from our own calculations in space group Pnma."]}, "run_times": {"this_property": ["r²SCAN single point, 84 runs: from 13 s (5 atoms, 288 k-points) to 41 s (10 atoms, 144 k-points) on 4 vCPUs (Intel Xeon), summing to 38 min.", "r²SCAN single point, 40 runs: from 5 s (20 atoms, 72 k-points) to 39 s (30 atoms, 48 k-points) on 16 vCPUs, summing to 11 min.", "r²SCAN DFPT permittivity and Born charges with their ground state (5 atoms, 294 k-points, further k-points of its own for the field's response): 28 s on 16 vCPUs (Intel Xeon).", "phonopy, phonon spectrum and thermal properties from given force constants (5 atoms): 2 s on 4 vCPUs (Intel Xeon).", "phonopy, phonon spectrum and thermal properties from given force constants (5 atoms): 8 s on 1 vCPU (Intel Xeon).", "phonopy, phonon density of states from given force constants (5 atoms): 3 s on 1 vCPU (Intel Xeon).", "phonopy, phonon dispersion from given force constants (5 atoms): 1 s on 1 vCPU (Intel Xeon).", "Together these used 5.5 vCPU-hours."]}}